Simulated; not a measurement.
{"formula": "C12H14N2NiO8", "space_group": "P-1", "property": "relaxed structure and formation energy", "method": {"name": "r²SCAN+rVV10", "program": "dft", "known_error": "On molecular and organic crystals with hydrogen in our tests, none with a Hubbard U, it put 14 formation energies 0.1 eV per atom below their measured enthalpies, and made volumes 5% too small, on average. Its competing phases and elements may have used any of our builds. Put on one zero, their energies agreed within 0.13 meV per atom in nine of ten, but about one magnetic run in fifty ended in another state."}, "notes": ["The hull is built from a list of measured and predicted phases of these elements, in the same method. Most of those were relaxed by a learned potential and then loosely by DFT, which in a few left the potential's cell as it was.", "In our tests the cohesive energies of 22 transition metals missed by 0.4 eV per atom on average, and a compound carries its elements' errors in proportion.", "The formation energy leaves out zero-point energy, which matters with so much hydrogen.", "The cohesive energy is relative to free atoms, and not to free molecules.", "An organic compound can lie far above the hull and still keep, since its bonds change only over high barriers.", "The groups are judged by their atoms' distances, and leave out bonds to metals.", "A label such as N1 counts that element's sites, in the structure's order.", "The formation energy is relative to N₂ molecules, H₂ molecules, ferromagnetic fcc Ni, graphite and O₂ molecules.", "Our list of phases has no other structure of this formula, so none was compared.", "Without a U, the gap in r²SCAN+rVV10 of a compound with moments on an open d shell can be several times too narrow.", "r²SCAN+rVV10 can choose the wrong magnetic order, or give one to a crystal that really has none."], "caution": "Some of these results are doubtful; see the notes after them.", "values": {"formation_energy_eV_per_atom": -0.565, "energy_above_hull_meV_per_atom": 133, "cohesive_energy_eV_per_atom": 4.96, "band_gap_eV": 1.88, "gap_is_direct": false, "least_direct_gap_eV": 1.95, "density_g_per_cm3": 1.89, "volume_Å3_per_atom": 8.87, "magnetic_order": "ferromagnetic", "kind_of_order_is_decided_in_this_method": false, "net_moment_μB_per_formula_unit": 2.0, "covalent_groups_of_non_metals_per_formula_unit": {"C12H6N2O4": 1, "H2O": 4}, "dimensions_of_bonding": 0, "is_polar": false, "nearest_neighbours_Å": {"H–O": 0.98, "H–C": 1.08, "C–O": 1.25, "N–C": 1.33, "C–C": 1.38, "N–Ni": 2.02}, "neighbours": {"N1 and N2": "2 C at 1.33 to 1.35 Å (119° apart) and 1 Ni at 2.02 to 2.05 Å", "H1, H2, H3, H4, H7 and H13": "1 O at 0.98 to 0.99 Å, facing 1 O at 1.67 to 1.74 Å (O–H···O 169 to 175°)", "H5, H8, H9, H10, H11 and H12": "1 C at 1.08 Å", "H6 and H14": "1 O at 0.98 Å, facing 1 O at 1.79 Å (O–H···O 153 to 176°)", "Ni": "2 N at 2.02 and 2.05 Å and 4 O at 2.03 to 2.12 Å [NiN₂O₄ octahedron, angles 81 to 102°]", "C1 and C3": "1 H at 1.08 Å, 1 N at 1.33 Å and 1 C at 1.39 Å (N–C–C 123°)", "C2 and C4": "1 N at 1.35 Å and 2 C at 1.39 to 1.47 Å", "C5 and C10": "3 C at 1.39 to 1.50 Å", "C6 and C12": "2 O at 1.25 to 1.28 Å (124 to 125° apart) and 1 C at 1.50 Å", "C7, C8, C9 and C11": "1 H at 1.08 Å and 2 C at 1.38 to 1.39 Å (C–C–C 119°)", "O1, O2, O3 and O8": "2 H at 0.98 to 0.99 Å (106 to 110° apart) and 1 Ni at 2.03 to 2.12 Å", "O4, O5, O6 and O7": "1 C at 1.25 to 1.28 Å"}, "lowest_mixture_of_other_formulas": [{"formula": "(NH4)2CO3·H2O", "space_group": "Pnma", "share_of_atoms": 0.46, "formation_energy_eV_per_atom": -0.855, "structure_is_from": "OQMD"}, {"formula": "C", "share_of_atoms": 0.284}, {"formula": "H2O", "space_group": "R-3", "share_of_atoms": 0.122, "formation_energy_eV_per_atom": -1.067, "structure_is_from": "the Materials Project"}, {"formula": "NiCO3", "space_group": "R-3c", "share_of_atoms": 0.068, "formation_energy_eV_per_atom": -1.456, "structure_is_from": "the Materials Project"}, {"formula": "Ni(OH)2", "space_group": "Cm", "share_of_atoms": 0.068, "formation_energy_eV_per_atom": -1.135, "structure_is_from": "OQMD"}], "energy_above_that_mixture_meV_per_atom": 133}, "structure": {"cell": {"a": 6.738, "b": 10.047, "c": 10.347, "alpha": 99.7, "beta": 105.24, "gamma": 96.8}, "sites": [["N", "2i", 0.2121, 0.1115, 0.2868], ["N", "2i", 0.2106, 0.2553, 0.0958], ["H", "2i", -0.004, 0.3524, 0.4864], ["H", "2i", -0.0227, 0.4984, 0.2039], ["H", "2i", 0.169, 0.5734, 0.3284], ["H", "2i", 0.2058, 0.8051, 0.7187], ["H", "2i", 0.2034, 0.1046, 0.4834], ["H", "2i", 0.2363, 0.6778, 0.7914], ["H", "2i", 0.2377, 0.3666, 0.5556], ["H", "2i", 0.2195, 0.4456, 0.0476], ["H", "2i", 0.2561, 0.8509, 0.0497], ["H", "2i", 0.2694, 0.7306, 0.2409], ["H", "2i", 0.2899, 0.9676, 0.9115], ["H", "2i", 0.3301, 0.1255, 0.7571], ["H", "2i", 0.41, 0.6399, 0.5773], ["H", "2i", 0.4735, 0.5254, 0.6647], ["Ni", "2i", 0.1673, 0.3095, 0.2825], ["C", "2i", 0.2168, 0.0458, 0.3889], ["C", "2i", 0.2303, 0.0431, 0.1673], ["C", "2i", 0.2363, 0.3407, 0.0141], ["C", "2i", 0.2378, 0.1246, 0.0629], ["C", "2i", 0.2379, 0.9082, 0.3777], ["C", "2i", 0.2412, 0.8379, 0.495], ["C", "2i", 0.2471, 0.9049, 0.1472], ["C", "2i", 0.2514, 0.8371, 0.2534], ["C", "2i", 0.2773, 0.0743, 0.9398], ["C", "2i", 0.2866, 0.2999, 0.8929], ["C", "2i", 0.3004, 0.1628, 0.8535], ["C", "2i", 0.3265, 0.4041, 0.8106], ["O", "2i", 0.1334, 0.3737, 0.4717], ["O", "2i", 0.1276, 0.5011, 0.2448], ["O", "2i", 0.1606, 0.7551, 0.784], ["O", "2i", 0.2252, 0.7074, 0.4688], ["O", "2i", 0.2548, 0.9079, 0.6096], ["O", "2i", 0.2832, 0.5211, 0.8458], ["O", "2i", 0.3997, 0.3682, 0.7123], ["O", "2i", 0.4768, 0.3878, 0.3573]], "relaxed_in": "r²SCAN+rVV10", "before_relaxation": {"source": "a measured one from the Crystallography Open Database", "space_group": "P-1", "cell": {"a": 6.992, "b": 10.186, "c": 10.493, "alpha": 98.89, "beta": 104.4, "gamma": 97.69}, "sites": [["N", "2i", 0.2135, 0.1112, 0.2878], ["N", "2i", 0.2148, 0.2572, 0.0998], ["H", "2i", 0.016, 0.3358, 0.4708], ["H", "2i", 0.0162, 0.4997, 0.2184], ["H", "2i", 0.1803, 0.5626, 0.3198], ["H", "2i", 0.1813, 0.8025, 0.7314], ["H", "2i", 0.2046, 0.0898, 0.4689], ["H", "2i", 0.2086, 0.6984, 0.7994], ["H", "2i", 0.2166, 0.36, 0.5431], ["H", "2i", 0.2198, 0.4306, 0.0406], ["H", "2i", 0.2627, 0.8659, 0.0703], ["H", "2i", 0.2731, 0.7522, 0.2468], ["H", "2i", 0.2842, 0.9905, 0.9203], ["H", "2i", 0.32, 0.139, 0.7766], ["H", "2i", 0.4383, 0.6447, 0.5981], ["H", "2i", 0.4997, 0.5483, 0.671], ["Ni", "2i", 0.1723, 0.3093, 0.2867], ["C", "2i", 0.2181, 0.0443, 0.3885], ["C", "2i", 0.2334, 0.0451, 0.1705], ["C", "2i", 0.2363, 0.3419, 0.0167], ["C", "2i", 0.2395, 0.1282, 0.0659], ["C", "2i", 0.2421, 0.9096, 0.3787], ["C", "2i", 0.245, 0.84, 0.4964], ["C", "2i", 0.2532, 0.9103, 0.1523], ["C", "2i", 0.2585, 0.8424, 0.2574], ["C", "2i", 0.2749, 0.0808, 0.9442], ["C", "2i", 0.282, 0.3037, 0.8964], ["C", "2i", 0.2963, 0.1693, 0.8585], ["C", "2i", 0.3162, 0.408, 0.8121], ["O", "2i", 0.1345, 0.3583, 0.4741], ["O", "2i", 0.1348, 0.5005, 0.2547], ["O", "2i", 0.145, 0.7572, 0.7821], ["O", "2i", 0.233, 0.712, 0.4731], ["O", "2i", 0.2549, 0.9088, 0.607], ["O", "2i", 0.2655, 0.5199, 0.843], ["O", "2i", 0.393, 0.3759, 0.7187], ["O", "2i", 0.4719, 0.3866, 0.3624]]}}, "measured": ["Measured at 295 K: a = 6.992 Å, b = 10.186 Å, c = 10.493 Å, α = 98.89°, β = 104.40° and γ = 97.69° (Zeitschrift für Kristallographie - New Crystal Structures 224, 567, 2009; COD 8102522). The relaxed volume is 6.7% smaller. In the measured cell, the relaxed fractional coordinates put every atom but H within 0.17 Å of its measured place, and every H within 0.32 Å. A measured place of H is often rough, above all where it was found with X-rays, which hardly see H and put it too near the atom that it is bonded to."], "notes_on_the_results": {"notes": ["DFT reaches this structure both by itself and after a learned potential has taken the relaxation's first steps. No distortion of lower symmetry was looked for, except any that an order of spins or orbitals brings, so the crystal may be unstable against one.", "The lowest orders that were compared lie within 1 meV per magnetic atom of each other, so in this method the crystal would order only below about 10 K, if at all, unless other pairs of spins couple more strongly.", "Its volume ends 7% smaller than in the measured structure from which it began. The calculation leaves out thermal and zero-point expansion.", "The strongest bonds, judged by their lengths, form separate NiC₁₂O₈N₂H₁₄ groups, and the shortest contact between those is H–O at 1.67 Å. Between atoms other than H it is O–O at 2.65 Å.", "The magnetic order is undecided, since the lowest states are too close to rank with confidence.", "The band gap is indirect, from the zone-boundary point k = (0.5, 0, −0.5) to the zone-boundary point k = (0, 0.5, 0). Both edges of the gap belong to the majority spin. The least direct gap within one spin lies at Γ. Here k is in the reciprocal axes of the conventional cell."]}, "run_times": {"relaxation_and_ground_state": ["The learned potential PET-OMat, first guess at the structure, which DFT may not use (74 atoms): 31 s on 4 vCPUs (AMD EPYC).", "r²SCAN+rVV10 single point, 24 runs: from 8 s (74 atoms, 12 k-points, light settings) to 26 s (148 atoms, 6 k-points, spin-polarised, light settings) on 16 vCPUs, summing to 6.6 min.", "r²SCAN+rVV10 relaxation, 5 runs (74 atoms, spin-polarised): from 30 s to 91 s (both of those: 60 k-points, 2 steps) on 16 vCPUs, summing to 5.2 min.", "r²SCAN+rVV10 single point with band energies, 2 runs (74 atoms, 60 k-points, spin-polarised): 98 s (bands at 78 k-points) and 2.5 min (bands at 52 k-points) on 16 vCPUs (Intel Xeon).", "Together these used 4.3 vCPU-hours."]}}